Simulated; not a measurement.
{"formula": "CaZrV2O8", "space_group": "I-4m2", "property": "point defect", "of": {"defect": "O vacancy", "site": ["O", "8i", 0.3219, 0, 0.0612]}, "method": {"name": "DD-RSH-CAM supercell at one k-point, with the atoms held where r²SCAN left them after a search in PBEsol, and corrected for its size", "program": "VASP 6.6.1, with our DFT code for the band gap and the permittivities, and pydefect 0.10.1 for the correction", "known_error": "Seven anion vacancies' levels were 0.2 eV from measured ones on average."}, "notes": ["VASP then ran DD-RSH-CAM on three of the defect's structures and on the perfect cell, with the atoms held. Those are the states that were stable in r²SCAN or might become so, and the hybrid hasn't tested any other charge. The valence-band top is the perfect cell's highest level, moved by r²SCAN's step from its k-point to the true top, and the gap of 5.4 eV is DD-RSH-CAM's by our DFT code. DD-RSH-CAM's share of exact exchange falls from 100% at short range to 23% at long range, which is the inverse of the crystal's electronic permittivity, and is half way between at 0.3 Å. Where a band edge is made of d levels whose shell isn't full, DD-RSH-CAM's gap can be far too wide: by 1 to 3 eV in the monoxides from MnO to NiO (Liu et al., 2020, J. Phys.: Condens. Matter 32, 015502). In our tests it is 0.7 eV too wide in TiO₂, whose shell is empty, and in LiCoO₂, whose cobalt has no moment, it is 6.5 eV where HSE06 gives 4.2.", "The remaining notes are on the crystal's structure and ground state.", "In our tests on thirteen oxides of pentavalent V, the gap in r²SCAN was from 13% narrower than the measured one to 30% wider, and more often wider."], "caution": "Some of these results are doubtful; see the notes after them.", "structure": {"cell": {"a": 7.011, "c": 6.143}, "sites": [["Ca", "2a", 0, 0, 0], ["Zr", "2c", 0, 0.5, 0.25], ["V", "2b", 0, 0, 0.5], ["V", "2d", 0, 0.5, 0.75], ["O", "8i", 0.1964, 0, 0.6649], ["O", "8i", 0.3219, 0, 0.0612]], "relaxed_in": "r²SCAN", "starting_structure": "a calculated one from the Materials Project"}, "values": {"host_band_gap_eV": 5.35, "stable_charges": [2, 1, 0], "further_charges_may_be_stable": true, "transition_levels": [{"charges": "+2/+1", "above_valence_band_eV": 2.91, "below_conduction_band_eV": 2.44}, {"charges": "+1/0", "above_valence_band_eV": 4.83, "below_conduction_band_eV": 0.52}]}, "ground_state": {"method": "r²SCAN", "program": "our DFT code", "energy_above_hull_meV_per_atom": 0, "magnetic_order": "none"}, "notes_on_the_results": {"notes": ["Charges from +2 to 0 were calculated, in a supercell of 72 atoms whose images lie 9.9 Å apart. There, at one mean-value k-point, away from Γ, VASP relaxed seven defect structures with PBEsol, and then, with r²SCAN, the best at each charge that the defect held. A relaxation stops, often at its first step in the second functional, once it is predicted to gain under 4 meV more in the first or 8 meV in the second, and that gain is counted. One that runs out of steps may have up to 50 meV left. The size correction (after Kumagai and Oba) uses a static permittivity of 13 to 21 by axis. Of two sites it is on the one that is lowest at a charge of +2, by 2.01 eV in PBEsol. Its other charges were started only there, and on another site its levels may differ.", "As the Fermi level rises through the gap, the defect's charge goes from +2 to +1, then 0. (+2/+1) lies 2.91 eV above the valence-band top and 2.44 eV below the conduction-band bottom. (+1/0) lies 4.83 eV above the valence-band top and 0.52 eV below the conduction-band bottom. No negative state was found to be stable in the gap.", "Counting from the valence-band top, the study from r²SCAN's energies, in HSE06's gap of 4.0 eV, has (+2/+1) at 3.03 eV; (+1/0) at 3.68 eV. That puts (+2/+1) 0.95 eV and (+1/0) 0.30 eV below HSE06's conduction-band bottom.", "At a charge of +2, one O atom nearby moves 2.2 Å, into the empty site (so that the vacancy is then on that atom's site), and then has 1 V at 1.70 Å and 1 Zr at 2.22 Å. At a charge of +1, with one unpaired electron and 81% of the atoms' spin on one V, one O atom nearby moves 2.2 Å, into the empty site (so that the vacancy is then on that atom's site), and then has 1 V at 1.74 Å and 1 Zr at 2.12 Å. At a charge of 0, its nearest V (at first 1.70 Å away) moves about 0.1 Å outwards.", "At a charge of 0, DD-RSH-CAM leaves a force of 1.7 eV/Å, net of any in the perfect cell, on an atom, so that state might gain up to some tenths of an eV by relaxing.", "No run was made at a negative charge, since the search stops where PBEsol shows no level of the defect's own for more electrons, so such a state isn't ruled out.", "At a charge of +2 and +1 the vacancy has moved from the site that is named to a neighbouring one, which may be of another kind. Only the nearest neighbours are listed, so longer bonds may be left out."]}, "run_times": {"this_property": ["Our DFT code, r²SCAN DFPT permittivity and Born charges with their ground state (12 atoms, 5×5×5 k-mesh, further k-points of its own for the field's response): 16 s on 4 vCPUs (Intel Xeon 6975P-C).", "Our DFT code, RPA@r²SCAN dielectric matrix at one q-point with its ground state (12 atoms, 4 k-points, 630 empty bands, 150 eV screening cutoff): 13 s on 16 vCPUs (Intel Xeon).", "Our DFT code, DD-RSH-CAM single point (12 atoms, 4×4×4 k-mesh): 15 s on 16 vCPUs (AMD EPYC).", "Our DFT code, DD-RSH-CAM's screened stand-in single point with band energies (12 atoms, 4×4×4 k-mesh, bands at 1 k-point): 33 s on 16 vCPUs (AMD EPYC).", "Our DFT code, r²SCAN single point (12 atoms, 4×4×4 k-mesh): 4 s on 4 vCPUs (AMD EPYC 9R45).", "Our DFT code, HSE06 single point with band energies (12 atoms, 4×4×4 k-mesh, bands at 1 k-point): 28 s on 16 vCPUs (AMD EPYC).", "Our DFT code, r²SCAN single point with band energies (12 atoms, 5×5×5 k-mesh, bands at 4 k-points): 8 s on 4 vCPUs (AMD EPYC).", "Our DFT code, r²SCAN DFPT Γ-point phonons, permittivity and Born charges with their ground state (12 atoms, 5×5×5 k-mesh, further k-points of its own for the field's response): 1.8 min on 4 vCPUs (Intel Xeon Platinum 8488C).", "pydefect, finite-size charge corrections, 9 runs: 2 to 3 s each on 4 vCPUs, summing to 20 s.", "Its runs, timed or not, include those on the perfect crystal, and the semilocal search for the defect's structures."]}}